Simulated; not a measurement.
{"formula": "LaRhO3", "space_group": "Pnma", "property": "relaxed structure and ground state", "method": {"name": "LAK", "program": "VASP 6.6.1", "in_general": "The crystal is relaxed with density functional theory in VASP, a plane-wave PAW code, using LAK, a meta-GGA functional, with spin. DFT starts from a learned potential's guess (PET-MAD or PET-OMat) where that lies near the starting structure, and from the starting structure too where the guess goes far. A few collinear magnetic orders are tried wherever a moment survives, and the relaxation keeps the starting symmetry unless such an order lowers it. All this is at 0 K, for perfectly ordered crystals, without zero-point energy, spin–orbit coupling, a Hubbard U or long-range dispersion forces. VASP gives the energies, forces and stresses, and our own optimiser moves the atoms and the cell, with the stress corrected for the finite cutoff."}, "structure": {"cell": {"a": 5.824, "b": 8.007, "c": 5.602}, "sites": [["La", "4c", 0.059, 0.25, 0.4854], ["Rh", "4a", 0, 0, 0], ["O", "4c", 0.4703, 0.25, 0.6], ["O", "8d", 0.2, 0.5512, 0.6952]], "relaxed_in": "LAK", "starting_structure": "a measured one from the Crystallography Open Database", "before_relaxation": {"space_group": "Pnma", "cell": {"a": 5.7, "b": 7.897, "c": 5.524}, "sites": [["La", "4c", 0.057, 0.25, 0.486], ["Rh", "4a", 0, 0, 0], ["O", "4c", 0.4796, 0.25, 0.5918], ["O", "8d", 0.2022, 0.5475, 0.697]]}}, "values": {"volume_Å3_per_atom": 13.06, "density_g_per_cm3": 7.37, "formation_energy_eV_per_atom": -2.48, "band_gap_eV": 1.01, "least_direct_gap_eV": 1.01, "magnetic_order": "none"}, "measured": ["Measured at 294 K: a = 5.700 Å, b = 7.897 Å and c = 5.524 Å (Macquart et al., Crystal Growth & Design, 2006; COD 4511446). The relaxed volume is 5.1% larger. In the measured cell, the relaxed fractional coordinates put every atom within 0.07 Å of its measured place."], "notes_on_the_results": {"notes": ["Relaxed LaRhO₃: space group Pnma, 20 atoms in the primitive cell, 13.06 Å³ per atom, 7.37 g/cm³", "Neighbours: La has 8 O at 2.38 to 2.81 Å [1 more O at 3.32 Å]. Rh has 6 O (2 at 2.09, 2 at 2.10 and 2 at 2.11 Å) [RhO₆ octahedron]. O1 has 2 Rh at 2.09 Å (147° apart) and 2 La at 2.38 and 2.48 Å. O2 has 2 Rh at 2.10 and 2.11 Å (147° apart) and 3 La (1 at 2.41, 1 at 2.67 and 1 at 2.81 Å). The shortest La–Rh distance is 3.26 Å and La–La 3.93 Å.", "Formation energy: −2.480 eV per atom, from double hcp La (space group P6_3/mmc, antiferromagnetic in LAK, unlike the real metal), fcc Rh (space group Fm-3m) and O₂ molecules.", "Magnetism: no moments survive from a start with parallel spins.", "Band gap (LAK): 1.01 eV, direct, at Γ."]}, "run_times": {"this_calculation": ["VASP, LAK single point (20 atoms, 24 k-points, spin-polarised, light settings): 9.5 min on 4 vCPUs (Intel Xeon).", "VASP, LAK single point (20 atoms, 90 k-points): 7.3 min on 16 vCPUs (AMD EPYC).", "The learned potential PET-OMat, finite-difference Hessian to precondition DFT's relaxation (20 atoms): 10 s on 4 vCPUs (AMD EPYC).", "VASP, LAK relaxation (20 atoms, 24 k-points, 5 steps): 8.2 min on 16 vCPUs (AMD EPYC).", "VASP, LAK single point with band energies (20 atoms, 36 k-points, bands at 88 k-points): 12 min on 16 vCPUs (AMD EPYC).", "Together these used 8.0 vCPU-hours."]}}